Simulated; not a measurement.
{"title": "On α-AlF₃(11-20), Si(CH₃)₄ hands one CH₃ to one Al atom, and leaves with one of the surface's halogen atoms", "sort": "barrier of a ligand exchange", "process": "A model of a step in thermal atomic layer etching. Materials and reagents are varied systematically, so this pair needn't be a known or workable etch.", "equation": "F* + Si(CH₃)₄ → CH₃* + SiF(CH₃)₃", "notation": "A star marks what is bound to the surface. Each gas is the one written molecule, though some would condense or form dimers, as those of Al and Ga do strongly.", "surface": "α-AlF₃(11-20). The reacting atom is one of the top Al atoms, chosen for its low coordination. It starts with 5 F as neighbours, of which 1 F is terminal. Only paths that hand the ligand to that atom were searched.", "series": [{"series": "On fluorides and fluorinated surfaces, Si(CH₃)₄ hands one CH₃ to a metal atom, and leaves with one of the surface's halogen atoms", "what_changes": "the surface", "here": "α-AlF₃(11-20)"}, {"series": "On surfaces of AlF₃, Si(CH₃)₄ hands one CH₃ to a metal atom, and leaves with one of the surface's halogen atoms", "what_changes": "the face or the site", "here": "α-AlF₃(11-20)"}, {"series": "On α-AlF₃(11-20), a reagent hands one CH₃ to one Al atom, and leaves with one of the surface's halogen atoms", "what_changes": "the reagent", "here": "Si(CH₃)₄"}, {"series": "On α-AlF₃(11-20), Si(CH₃)₃L hands one L to one Al atom, and leaves with one of the surface's halogen atoms", "what_changes": "the ligand L", "here": "CH₃"}, {"series": "On α-AlF₃(11-20), SiL₄ hands one L to one Al atom, and leaves with one of the surface's halogen atoms", "what_changes": "the ligand L", "here": "CH₃"}], "method": {"slab": "The slab was cut from the crystal, at r²SCAN+rVV10's lattice, as a stoichiometric and nonpolar one whose ending the learned potential PET-MAD chose. Both its sides were relaxed in r²SCAN+rVV10 before its lowest atoms were held. For this record DFT relaxed all but the 20 held atoms of the slab's 128 (Al₃₂F₉₆), in a periodic cell of 11.85 by 12.49 Å at 69° (1.39 nm²) that is 27.5 Å high.", "dft": "Plane-wave PAW DFT, with a cutoff of 570 eV (around which the plane waves fade out), the Γ point alone, Gaussian smearing of 0.02 eV and a dipole correction. Each gas is one molecule in a box, at the same cutoff. Structures were converged on r²SCAN+rVV10's own forces, to 0.03 eV/Å unless a doubt says otherwise, by our optimiser, in which a learned potential only chooses the next point. Each energy is then a single point with a search for lower electronic states, magnetic ones included. The values in HSE06-D3(BJ), rev-vdW-DF2, RPBE and ωB97M-V are such single points on r²SCAN+rVV10's structures, and not those methods' own minima or saddles. RPBE has no dispersion term, so can put a state that dispersion binds, as it does a large adsorbed molecule, far too high.", "search": "Paths were searched with the potential PET-MAD (PET-MAD-S 1.6, learned from r²SCAN without spin), with D3(BJ) added. From 60 choices of reacting atoms it relaxed 224 poses with the bonds half made, tried to climb from 32 of them to saddles, and drove the bonds from 20 other starts, and found 40 paths, repeats included. The choices were of these sorts: Si goes to a terminal F of the same Al atom; Si goes to a terminal F that isn't bonded to that Al atom; Si goes to a bridging F of the same Al atom; Si goes to a bridging F that isn't bonded to that Al atom. 6 of the lowest paths were then tried in DFT. The record gives one that runs downhill from the gas if there is one, and otherwise the lowest, preferring those without side reactions. Each saddle has a negative curvature in DFT, and was followed down on both sides. A lower path, or another reaction altogether, may exist. Any barrier between the gas and the path's start wasn't searched for in DFT. Where a path's products lie above its saddle, it was ranked mostly by their energy in the potential. The potential also searched for deeper bound states, from about 30 starts in which the ligand had already passed.", "zero_point_terms": "They are harmonic, from the vibrations of 14 atoms at and around the reacting bonds, with all the others held. None is given for a value whose free molecule isn't wholly among those atoms.", "warnings": "The optimiser's points go through the program's interface for dynamics, which can warn of a trajectory's energy whenever the search jumps to an unrelated structure. A real change of electronic state at a given structure shows against its single point, and is then listed as a doubt."}, "known_errors": ["This sort missed our check against the temperatures at which chlorosilanes begin to exchange Cl for F on fluoride powders, which tests only an order. Over 14 cases, the path's highest point over the free reagent in r²SCAN+rVV10 put 16 of 22 like pairs (73%) in the measured order, where the mark was 75% and chance gives 50%. No other reagent or sort of surface was tested. Si(CH₃)₄, which doesn't react, lay above SiCl₄ on 5 of the 5 fluorides that have both values, where the mark was 5 of 6. No single step's measured barrier was found.", "A search with twice the effort and another seed led DFT to a highest saddle or a product over 0.1 eV lower in 8 of 28 repeated cases (by up to 1.19 eV), and to another sort of outcome in 3. On bare oxides alone, it found a lower one in 4 of 7. A finer k-mesh changed 14 cases' energies by 0.003 eV on average (0.4% of their mean size), and by at most 0.01.", "Molecules and crystals passed our check of the changes between like cases, against measured or tabulated enthalpies, which include the vibrations that these energies lack. r²SCAN+rVV10's mean errors, with their shares of the enthalpies' mean size, were 0.17 eV (5%) for 19 sublimations of halides, 0.10 eV (9%) for 13 gaseous dimers and adducts, 0.31 eV (33%) for 9 gas reactions that each exchange two to four F for Cl (half of it from InF₃ alone) and 0.33 eV (35%) for 4 reactions that form gaseous acetylacetonates. In the first two groups its values mostly lie above the enthalpies. On r²SCAN+rVV10's structures the four shares were 4, 8, 50 and 52% in HSE06-D3(BJ); 11, 10, 39 and 46% in rev-vdW-DF2; 43, 42, 41 and 53% in RPBE; 4, 5, 35 and 24% in ωB97M-V.", "Energies are electronic ones, extrapolated to no smearing, with no zero-point, thermal or entropy terms and no spin–orbit coupling. They hold for this slab and coverage, and the slab's size wasn't varied for this case."], "reacting_bonds": {"site_and_mechanism": "Si goes to a terminal F of the same Al atom", "bonds_to_form": ["C142–Al32", "Si129–F117"], "bonds_to_break": ["Si129–C142"], "bonds_free_to_break_or_stay": ["F117–Al32"]}, "outcome": "One saddle was found on the path. Off this path, a larger rise is the leaving molecule's desorption (with any later settling of the surface), after the exchange, from the most strongly bound state that a separate search found.", "values": [{"quantity": "barrier", "definition": "The energy of the saddle less that of the path's start.", "eV": {"r²SCAN+rVV10": 1.09, "HSE06-D3(BJ)": 1.17, "rev-vdW-DF2": 1.07, "RPBE": 1.47, "ωB97M-V": 1.07}, "agreement": "The slab's 4 methods with dispersion span 0.10 eV, or 9% of r²SCAN+rVV10's value.", "zero_point_term_to_add_eV": {"r²SCAN+rVV10": -0.04}}, {"quantity": "saddle's energy from the gas", "definition": "The energy of the saddle less that of the reactants apart. It's negative where the saddle lies below the gas's level.", "eV": {"r²SCAN+rVV10": 0.4, "HSE06-D3(BJ)": 0.51, "rev-vdW-DF2": 0.56, "RPBE": 1.64, "ωB97M-V": 0.43}, "agreement": "The slab's 4 methods with dispersion agree on the sign, and span 0.16 eV, or 40% of r²SCAN+rVV10's value. RPBE, without dispersion, has the same sign as r²SCAN+rVV10."}, {"quantity": "reverse barrier", "definition": "The energy of the saddle less that of the path's end.", "eV": {"r²SCAN+rVV10": 1.08, "HSE06-D3(BJ)": 1.13, "rev-vdW-DF2": 1.05, "RPBE": 1.16, "ωB97M-V": 1.13}, "agreement": "The slab's 4 methods with dispersion span 0.08 eV, or 7% of r²SCAN+rVV10's value.", "zero_point_term_to_add_eV": {"r²SCAN+rVV10": -0.01}}, {"quantity": "largest rise", "definition": "Each method's own largest rise from one state to a later one, between the reactants and the products, among the path's states that it calculated. In r²SCAN+rVV10 it's from the path's start to the saddle.", "eV": {"r²SCAN+rVV10": 1.09, "HSE06-D3(BJ)": 1.17, "rev-vdW-DF2": 1.07, "RPBE": 1.64, "ωB97M-V": 1.07}, "agreement": "The slab's 4 methods with dispersion span 0.10 eV, or 9% of r²SCAN+rVV10's value.", "zero_point_term_to_add_eV": {"r²SCAN+rVV10": -0.04}}, {"quantity": "adsorption energy", "definition": "The energy of the path's start less that of the reactants apart. It's negative where the gas binds, before it reacts. Only places near the reacting sites were searched.", "eV": {"r²SCAN+rVV10": -0.68, "HSE06-D3(BJ)": -0.66, "rev-vdW-DF2": -0.51, "RPBE": 0.17, "ωB97M-V": -0.65}, "agreement": "The slab's 4 methods with dispersion agree on the sign, and span 0.17 eV, or 25% of r²SCAN+rVV10's value. RPBE, without dispersion, has the opposite sign to r²SCAN+rVV10."}, {"quantity": "reaction energy", "definition": "The energy of the products apart less that of the reactants apart. It's negative where the step releases energy. The surface after was relaxed from this path's end, and may not be in its lowest form.", "eV": {"r²SCAN+rVV10": 0.18, "HSE06-D3(BJ)": 0.16, "rev-vdW-DF2": 0.16, "RPBE": 0.26, "ωB97M-V": 0.14}, "agreement": "The slab's 4 methods with dispersion agree on the sign, and span 0.04 eV, or 22% of r²SCAN+rVV10's value. RPBE, without dispersion, has the same sign as r²SCAN+rVV10."}, {"quantity": "reaction energy before anything leaves", "definition": "The energy of the path's end less that of the reactants apart.", "eV": {"r²SCAN+rVV10": -0.68, "HSE06-D3(BJ)": -0.62, "rev-vdW-DF2": -0.49, "RPBE": 0.48, "ωB97M-V": -0.7}, "agreement": "The slab's 4 methods with dispersion agree on the sign, and span 0.21 eV, or 31% of r²SCAN+rVV10's value. RPBE, without dispersion, has the opposite sign to r²SCAN+rVV10."}, {"quantity": "desorption energy of what leaves", "definition": "The energy of the products apart less that of the path's end. It includes the surface's relaxation afterwards, and no barrier to it was searched for.", "eV": {"r²SCAN+rVV10": 0.86, "HSE06-D3(BJ)": 0.78, "rev-vdW-DF2": 0.66, "RPBE": -0.21, "ωB97M-V": 0.83}, "agreement": "The slab's 4 methods with dispersion agree on the sign, and span 0.20 eV, or 23% of r²SCAN+rVV10's value. RPBE, without dispersion, has the opposite sign to r²SCAN+rVV10."}, {"quantity": "energy of the deepest bound state that a separate search found", "definition": "From the reactants apart. The potential proposed it, and DFT relaxed it. The way into it wasn't calculated. In it the exchange is done, and the molecule that is to leave is still adsorbed. It has the bonds Al31–F117 1.86, Al32–C142 1.93, F117–Si129 1.71, Si129–C130 1.84, Si129–C134 1.84 and Si129–C138 1.84 Å.", "eV": {"r²SCAN+rVV10": -1.33, "HSE06-D3(BJ)": -1.26, "rev-vdW-DF2": -1.12, "RPBE": -0.22, "ωB97M-V": -1.34}, "agreement": "The slab's 4 methods with dispersion agree on the sign, and span 0.22 eV, or 17% of r²SCAN+rVV10's value. RPBE, without dispersion, has the same sign as r²SCAN+rVV10."}, {"quantity": "rise from that state", "definition": "The energy of the leaving gas and the surface after the step, less that state's. It is the leaving molecule's desorption (with any later settling of the surface), after the exchange, from the most strongly bound state that a separate search found. It matters only if the molecule reaches that state. The other values count from the path's own states.", "eV": {"r²SCAN+rVV10": 1.5, "HSE06-D3(BJ)": 1.43, "rev-vdW-DF2": 1.29, "RPBE": 0.48, "ωB97M-V": 1.48}, "agreement": "The slab's 4 methods with dispersion span 0.21 eV, or 14% of r²SCAN+rVV10's value."}], "rate_constants": {"about": "log₁₀ of rates in s⁻¹ over one saddle at one site, by harmonic transition-state theory. Each takes its method's energies, and r²SCAN+rVV10's quantum vibrations of the atoms that the zero-point terms cover, with those under 50 cm⁻¹ raised to that. The spread is that of the methods with dispersion. It isn't the whole error, since tunnelling, other paths, anharmonic motion and the other atoms' entropy are left out. None is given where a barrier is too low for the theory, or from a molecule that the method binds by under 3kT. They haven't been checked against measurements, and aren't rates of growth or etching.", "tables": [{"of": "From the path's start over the saddle. The molecule can desorb instead, so this doesn't rank gases by how readily they react.", "rates": [{"celsius": 150, "log10_per_second": {"r²SCAN+rVV10": -0.2, "HSE06-D3(BJ)": -1.2, "rev-vdW-DF2": 0.0, "RPBE": null, "ωB97M-V": 0.0}, "spread_in_decades": 1.2}, {"celsius": 250, "log10_per_second": {"r²SCAN+rVV10": 2.2, "HSE06-D3(BJ)": 1.4, "rev-vdW-DF2": 2.3, "RPBE": null, "ωB97M-V": 2.3}, "spread_in_decades": 0.9}, {"celsius": 350, "log10_per_second": {"r²SCAN+rVV10": 3.9, "HSE06-D3(BJ)": 3.2, "rev-vdW-DF2": 4.0, "RPBE": null, "ωB97M-V": 4.0}, "spread_in_decades": 0.8}]}, {"of": "Backwards from the path's end over the saddle. The molecule can desorb instead, so this doesn't rank gases by how readily they react.", "rates": [{"celsius": 150, "log10_per_second": {"r²SCAN+rVV10": -0.5, "HSE06-D3(BJ)": -1.0, "rev-vdW-DF2": -0.1, "RPBE": null, "ωB97M-V": -1.0}, "spread_in_decades": 0.9}, {"celsius": 250, "log10_per_second": {"r²SCAN+rVV10": 2.0, "HSE06-D3(BJ)": 1.5, "rev-vdW-DF2": 2.3, "RPBE": null, "ωB97M-V": 1.6}, "spread_in_decades": 0.8}, {"celsius": 350, "log10_per_second": {"r²SCAN+rVV10": 3.7, "HSE06-D3(BJ)": 3.3, "rev-vdW-DF2": 3.9, "RPBE": null, "ωB97M-V": 3.3}, "spread_in_decades": 0.6}]}]}, "states": {"about": "All of these are r²SCAN+rVV10's, unless a key names another method. An atom's number is its place in the cell, and a bonded neighbour is any atom within about 1.3 times the sum of the covalent radii, which at a saddle can be a mere contact. Energies count from the surface before the step, with any arriving gas far away. An imaginary wavenumber is from DFT's curvature along a direction that the optimiser's model gave, so its size is a lower limit. Stiff vibrations are the harmonic ones above 1300 cm⁻¹, of the atoms around the reacting bonds alone. A slab's gap and edges are those of the whole thin slab at its k-points, surface states and underside included, so they aren't the material's own. Where a molecule has no bound empty level, its LUMO is a state of its box. The dipole is the whole cell's, and is positive where its positive end is on top.", "in_order": [{"state": "the surface before the step", "is": "a minimum", "lengths_Å": {"F117–Al32": 1.64}, "bonded_neighbours_Å": {"Al32": "F117 1.64, F90 1.76, F87 1.79, F86 1.81, F102 1.83", "F117": "Al32 1.64"}, "bader_charges_e": {"Al32": 2.65, "F117": -0.86}, "gap_eV": {"r²SCAN+rVV10": 7.12, "HSE06-D3(BJ)": 8.54}, "band_edges_from_the_vacuum_eV": {"r²SCAN+rVV10": {"highest_filled": -10.54, "lowest_empty": -3.43}, "HSE06-D3(BJ)": {"highest_filled": -11.74, "lowest_empty": -3.2}}, "dipole_e_Å": 0.0}, {"state": "the arriving gas", "is": "a molecule of SiC₄H₁₂", "lengths_Å": {"Si129–C142": 1.87}, "stiff_vibrations_per_cm": [1454, 1455, 3019, 3096, 3097], "bonded_neighbours_Å": {"Si129": "C138 1.87, C142 1.87, C130 1.87, C134 1.87", "C142": "H143 1.09, H145 1.09, H144 1.09, Si129 1.87"}, "bader_charges_e": {"Si129": 2.94, "C142": -0.72}, "homo_lumo_gap_eV": {"r²SCAN+rVV10": 7.08, "HSE06-D3(BJ)": 7.36}}, {"state": "the path's start", "is": "a minimum", "energy_eV": -0.68, "lengths_Å": {"C142–Al32": 2.36, "Si129–F117": 4.48, "Si129–C142": 1.92, "F117–Al32": 1.68}, "stiff_vibrations_per_cm": [1431, 1458, 3004, 3144, 3183], "bonded_neighbours_Å": {"Al32": "F117 1.68, F86 1.82, F90 1.83, F102 1.84, F87 1.86, C142 2.36", "F117": "Al32 1.68", "Si129": "C138 1.86, C134 1.86, C130 1.87, C142 1.92", "C142": "H145 1.09, H143 1.09, H144 1.10, Si129 1.92, Al32 2.36"}, "bader_charges_e": {"Al32": 2.63, "F117": -0.88, "Si129": 2.93, "C142": -0.86, "sum over the atoms from the gas": 0.07}, "gap_eV": {"r²SCAN+rVV10": 5.14, "HSE06-D3(BJ)": 6.02}, "dipole_e_Å": 0.65}, {"state": "the saddle", "is": "a saddle", "energy_eV": 0.4, "lengths_Å": {"C142–Al32": 2.03, "Si129–F117": 2.08, "Si129–C142": 2.4, "F117–Al32": 1.75}, "angles_deg": {"Si129–C142–Al32": 82, "F117–Al32–C142": 93, "C142–Si129–F117": 76, "Al32–F117–Si129": 99}, "imaginary_wavenumber_per_cm": 217, "stiff_vibrations_per_cm": [1435, 1449, 2966, 3099, 3159], "bonded_neighbours_Å": {"Al32": "F117 1.75, F86 1.85, F102 1.86, F87 1.86, F90 1.87, C142 2.03", "F117": "Al32 1.75, Si129 2.08", "Si129": "C138 1.85, C130 1.87, C134 1.87, C142 2.40, F117 2.08", "C142": "H145 1.09, H143 1.09, H144 1.10, Al32 2.03, Si129 2.40"}, "bader_charges_e": {"Al32": 2.62, "F117": -0.9, "Si129": 2.87, "C142": -0.78}, "gap_eV": {"r²SCAN+rVV10": 4.91, "HSE06-D3(BJ)": 5.76}, "dipole_e_Å": 0.77}, {"state": "the path's end", "is": "a minimum", "energy_eV": -0.68, "lengths_Å": {"C142–Al32": 1.95, "Si129–F117": 1.72, "Si129–C142": 3.59, "F117–Al32": 1.93}, "stiff_vibrations_per_cm": [1452, 1459, 2996, 3054, 3111], "bonded_neighbours_Å": {"Al32": "F87 1.84, F86 1.86, F102 1.87, F90 1.91, F117 1.93, C142 1.95", "F117": "Si129 1.72, Al32 1.93", "Si129": "F117 1.72, C138 1.84, C130 1.84, C134 1.85", "C142": "H145 1.09, H143 1.10, H144 1.10, Al32 1.95"}, "bader_charges_e": {"Al32": 2.59, "F117": -0.91, "Si129": 3.02, "C142": -0.68}, "gap_eV": {"r²SCAN+rVV10": 4.87, "HSE06-D3(BJ)": 5.82}, "dipole_e_Å": 0.95}, {"state": "the surface after the step", "is": "a minimum", "lengths_Å": {"C142–Al32": 1.93}, "stiff_vibrations_per_cm": [1448, 1456, 3015, 3081, 3108], "bonded_neighbours_Å": {"Al32": "F90 1.79, F87 1.82, F86 1.85, F102 1.88, C142 1.93", "C142": "H143 1.09, H144 1.09, H145 1.10, Al32 1.93"}, "bader_charges_e": {"Al32": 2.56, "C142": -0.77}, "gap_eV": {"r²SCAN+rVV10": 5.4, "HSE06-D3(BJ)": 6.35}, "band_edges_from_the_vacuum_eV": {"r²SCAN+rVV10": {"highest_filled": -8.52, "lowest_empty": -3.11}, "HSE06-D3(BJ)": {"highest_filled": -9.22, "lowest_empty": -2.87}}, "dipole_e_Å": 0.24}, {"state": "the leaving gas", "is": "a molecule of SiC₃H₉F", "lengths_Å": {"Si129–F117": 1.61}, "bonded_neighbours_Å": {"F117": "Si129 1.61", "Si129": "F117 1.61, C138 1.86, C130 1.86, C134 1.86"}, "bader_charges_e": {"F117": -0.88, "Si129": 3.06}, "homo_lumo_gap_eV": {"r²SCAN+rVV10": 7.31, "HSE06-D3(BJ)": 7.63}}]}, "structures": {"about": "Positions in Å of the reacting groups and the atoms that hold them, with the vacuum along +z. The minima and saddles are r²SCAN+rVV10's. The slab is periodic in its plane, so two bonded atoms may be printed a cell apart.", "the path's start": "Al32 2.24 5.85 14.49; F86 1.31 7.37 14.84; F87 0.76 5.24 13.54; F90 2.74 6.64 12.92; F102 3.01 4.27 13.93; F117 3.63 6.30 15.32; Si129 0.68 4.58 18.22; C130 1.52 5.92 19.21; H131 1.20 6.91 18.88; H132 1.27 5.84 20.27; H133 2.61 5.88 19.12; C134 -1.17 4.73 18.37; H135 -1.46 4.66 19.42; H136 -1.53 5.70 18.00; H137 -1.68 3.94 17.82; C138 1.28 2.88 18.67; H139 2.35 2.78 18.50; H140 1.08 2.67 19.72; H141 0.77 2.13 18.07; C142 1.19 4.91 16.39; H143 0.56 5.76 16.11; H144 2.26 5.14 16.52; H145 0.99 4.01 15.83", "the saddle": "Al32 2.19 5.78 14.56; F86 1.31 7.39 14.84; F87 0.75 5.24 13.52; F90 2.77 6.62 13.00; F102 3.06 4.28 13.91; F117 3.67 6.27 15.38; Si129 2.94 6.50 17.31; C130 3.63 8.22 17.06; H131 3.14 8.77 16.26; H132 3.51 8.81 17.97; H133 4.70 8.16 16.83; C134 1.48 6.80 18.44; H135 1.87 7.39 19.28; H136 0.71 7.40 17.96; H137 1.02 5.89 18.84; C138 4.18 5.35 18.04; H139 5.10 5.32 17.44; H140 4.44 5.74 19.03; H141 3.82 4.33 18.17; C142 1.40 4.98 16.26; H143 0.41 5.39 16.50; H144 1.22 4.10 15.62; H145 1.78 4.47 17.14", "the path's end": "Al32 2.05 5.71 14.65; F86 1.24 7.36 14.91; F87 0.75 5.32 13.40; F90 2.85 6.65 13.18; F102 3.17 4.36 13.99; F117 3.49 6.41 15.72; Si129 3.69 6.80 17.39; C130 4.72 8.33 17.34; H131 4.24 9.14 16.79; H132 4.83 8.69 18.37; H133 5.73 8.16 16.97; C134 2.01 7.16 18.08; H135 2.16 7.64 19.05; H136 1.44 7.85 17.46; H137 1.41 6.26 18.23; C138 4.55 5.36 18.12; H139 5.49 5.16 17.60; H140 4.79 5.58 19.16; H141 3.95 4.45 18.09; C142 1.16 4.64 16.03; H143 0.22 5.09 16.36; H144 0.90 3.66 15.62; H145 1.75 4.42 16.92", "the deeper bound state": "Al31 -0.16 -0.07 14.47; Al32 2.24 5.85 14.43; F86 1.20 7.30 14.83; F87 0.78 5.15 13.63; F90 2.79 6.71 12.97; F102 3.10 4.33 13.74; F117 0.69 0.81 15.88; Si129 1.11 0.63 17.53; C130 0.94 2.32 18.22; H131 1.18 2.31 19.29; H132 1.64 3.00 17.73; H133 -0.07 2.70 18.09; C134 -0.12 -0.59 18.17; H135 0.04 -0.74 19.24; H136 -1.14 -0.24 18.02; H137 -0.02 -1.56 17.67; C138 2.84 -0.01 17.46; H139 3.51 0.71 17.00; H140 3.20 -0.19 18.48; H141 2.90 -0.96 16.93; C142 3.24 5.91 16.09; H143 3.32 6.94 16.44; H144 2.74 5.35 16.88; H145 4.25 5.51 16.02"}, "run_times": ["search for a molecule's low forms with the learned potential OrbMol-v2, 2 runs (14 to 17 atoms): 22 to 34 s each on 8 vCPUs (AMD EPYC).", "search for the step's paths with the learned potential PET-MAD and D3(BJ) (145 atoms): 6,420 s on 16 vCPUs (AMD EPYC).", "r²SCAN+rVV10 relaxation, with the learned potential PET-MAD choosing the steps, 10 runs (128 to 145 atoms): 46 to 218 s each on 16 vCPUs (AMD EPYC, Intel Xeon).", "r²SCAN+rVV10 single point, with a search for lower electronic states, 13 runs (128 to 145 atoms): 49 to 153 s each on 16 vCPUs (AMD EPYC, AMD EPYC 9755, Intel Xeon).", "r²SCAN+rVV10 relaxation of a molecule in the DFT code, with the learned potential PET-MAD choosing the steps, 3 runs (14 to 17 atoms): 24 to 39 s each on 8 vCPUs (AMD EPYC, Intel Xeon).", "r²SCAN+rVV10 single point of a molecule in the DFT code, with a search for lower electronic states, 5 runs (14 to 17 atoms): 28 to 65 s each on 8 vCPUs (AMD EPYC, Intel Xeon).", "r²SCAN+rVV10 search for saddles and their ends in the DFT code, with the learned potential PET-MAD choosing the steps (145 atoms): 1,305 s on 16 vCPUs (AMD EPYC).", "rev-vdW-DF2 single point of a molecule in the DFT code, with a search for lower electronic states, 4 runs (14 to 17 atoms): 20 to 41 s each on 8 vCPUs (AMD EPYC, Intel Xeon).", "RPBE single point of a molecule in the DFT code, with a search for lower electronic states, 4 runs (14 to 17 atoms): 11 to 24 s each on 8 vCPUs (AMD EPYC, Intel Xeon).", "HSE06-D3(BJ) single point of a molecule in the DFT code, with a search for lower electronic states, 3 runs (14 to 17 atoms): 30 to 62 s each on 8 vCPUs (AMD EPYC, Intel Xeon).", "ωB97M-V single point of a molecule in the DFT code, with a search for lower electronic states, 2 runs (14 to 17 atoms): 81 to 151 s each on 8 vCPUs (AMD EPYC, Intel Xeon).", "rev-vdW-DF2 single point, with a search for lower electronic states, 4 runs (128 to 145 atoms): 40 to 53 s each on 16 vCPUs (AMD EPYC, Intel Xeon).", "RPBE single point, with a search for lower electronic states, 4 runs (128 to 145 atoms): 21 to 78 s each on 16 vCPUs (AMD EPYC, Intel Xeon).", "HSE06-D3(BJ) single point, with a search for lower electronic states (128 atoms): 358 s on 16 vCPUs (AMD EPYC).", "ωB97M-V single point, with a search for lower electronic states (128 atoms): 562 s on 16 vCPUs (AMD EPYC).", "rev-vdW-DF2 single points on 4 structures in the DFT code, with a search for lower electronic states (145 atoms): 431 s on 16 vCPUs (Intel Xeon).", "RPBE single points on 4 structures in the DFT code, with a search for lower electronic states (145 atoms): 254 s on 16 vCPUs (Intel Xeon).", "HSE06-D3(BJ) single points on 4 structures in the DFT code, with a search for lower electronic states (145 atoms): 1,240 s on 16 vCPUs (Intel Xeon).", "ωB97M-V single points on 4 structures in the DFT code, with a search for lower electronic states (145 atoms): 3,494 s on 16 vCPUs (Intel Xeon).", "r²SCAN+rVV10 force constants by finite differences in the DFT code, 5 runs (128 to 145 atoms): 521 to 1,923 s each on 16 vCPUs (AMD EPYC, Intel Xeon).", "r²SCAN+rVV10 force constants by finite differences in the DFT code, 2 runs (14 to 17 atoms): 207 to 222 s each on 8 vCPUs (AMD EPYC, Intel Xeon).", "search for bound states with the learned potential PET-MAD and D3(BJ) (145 atoms): 438 s on 16 vCPUs (AMD EPYC).", "HSE06-D3(BJ) single point, with a search for lower electronic states (145 atoms): 20 s on one H100.", "ωB97M-V single point, with a search for lower electronic states (145 atoms): 34 s on one H100.", "HSE06-D3(BJ) single point, with a search for lower electronic states, 2 runs (128 to 131 atoms): 11 to 13 s each on one H200.", "ωB97M-V single point, with a search for lower electronic states, 2 runs (128 to 131 atoms): 24 to 27 s each on one H200.", "search for low forms with the learned potential PET-MAD and D3(BJ) (131 atoms): 1,022 s on 16 vCPUs (AMD EPYC).", "r²SCAN+rVV10 relaxation of a molecule in the DFT code, with the learned potential OrbMol-v2 choosing the steps, 2 runs (14 to 17 atoms): 19 to 21 s each on 16 vCPUs (AMD EPYC).", "HSE06-D3(BJ) single point of a molecule in the DFT code, with a search for lower electronic states (17 atoms): 10 s on one H200.", "ωB97M-V single point of a molecule in the DFT code, with a search for lower electronic states, 2 runs (14 to 17 atoms): 18 s each on one H200.", "a run of the DFT code that needed more memory (14 atoms): 55 s on 8 vCPUs (AMD EPYC)."]}